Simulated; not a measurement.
{"what": "Modifying a surface, as before an etch: O replaced by 2 F, on bare amorphous HfO₂", "coverage": "3 exchanges in the cell, which is 2.5 per nm²", "series": "The coverage changes, through 1, 3, 6, 9 and 12 in the cell.", "method": "Plane-wave PAW DFT in our DFT code, with a smooth cutoff centred on 570 eV, a Γ-centred 2×2 mesh, a dipole correction, and Gaussian smearing of 0.02 eV, extrapolated to zero. Slabs and gases were relaxed in r²SCAN+rVV10. RPBE, rev-vdW-DF2 and HSE06 are single points on the r²SCAN+rVV10 structures and lattice, and of those only rev-vdW-DF2 has dispersion. The cell keeps the untreated lattice, so a modified layer can be strained. Energies have no zero-point, thermal or spin–orbit terms, and none is a barrier. Each slab's energy had a search for lower electronic states, spin-polarised ones included (a lighter one in HSE06). Each gas is the lowest of a few shapes, in each functional's own lowest spin, which needn't be the measured ground state.", "starting_surface": "Hf₂₈H₆O₅₉, over 119.5 Å². The slab was cut from a glass that the learned potential PET-MAD-S 1.6 quenched from the melt, and that r²SCAN+rVV10 relaxed to zero stress. Its lower part is held, and carries three split water molecules. That potential placed the water, and annealed the slab, and r²SCAN+rVV10 then chose among several forms. This is one patch of 1.2 nm² of one glass, whose sites differ from each other and from other patches'.", "search": "Basin hopping with short anneals, on the learned potentials PET-MAD-XS and PET-MAD-S (1.6), which have no spin, tried 6,111 structures, with the added atoms on the surface, in its bonds and beneath it. From the lowest, 400 more were tried on another learned potential. The lowest structures with other added elements were also tried here, first on a learned potential. The surface's own atoms could move, but none was added or lost beyond the exchange, which fixes only the net composition. A structure didn't count if a molecule had come off, if two like added atoms had bonded, if one lay among the held atoms, or if it stood over 6 Å above the starting top. DFT calculated 18 of them and relaxed 16, with PET-MAD-S choosing the optimiser's steps. The lowest in this cell needn't be the real surface's form, nor one that it can reach.", "known_errors": "This surface's values haven't been checked against measurements. On elemental metals, r²SCAN+rVV10 overbound 14 measured adatoms by a mean 12% of their bonds (0.41 eV), and RPBE erred by 5%. Against nine measured enthalpies of reactions among main-group gases, the bare electronic energies were off by a mean 2% (0.16 eV) in r²SCAN+rVV10, 8% in RPBE, 5% in rev-vdW-DF2 and 2% in HSE06. Against four of tungsten's fluorides, which also lack spin–orbit coupling, r²SCAN+rVV10 overbound by a mean 7% (0.9 eV). Removal energies haven't been checked against measurements, and aren't etch rates. They can jump by several eV between coverages, with how well the hole heals. Of about 1,600 whose remaining atoms another calculation also reached, a fifth were over 10% lower with the rest in its lowest known form. RPBE's removal energies can be far below the others'. In one test each on Si, TiN and HfO₂, relaxing the slabs in RPBE at its own volume raised them by 1, 5 and 19% (up to 0.65 eV), which closed under a fifth of that difference. A second search, twice as hard and from another seed, ended over 0.05 eV a cell above or below the first in 3 of 78 plain overlayers, and in 33 of 76 rebuilt layers. Those 33 differed by a median 3% of the mean reaction energy (0.04 eV), and four by over 10%. On the same structures and one k-point, VASP differed from our DFT code by a mean 0.7% in both 173 reaction energies (0.01 eV) and 100 removal energies (0.03 eV). Lower structures can still have been missed. A rebuilt layer's shift of levels depends on the structure that its search ended in, which all the methods share. In 76 such layers a second search moved it by a mean 22% (0.24 eV) in r²SCAN+rVV10, and by up to 2 eV, with a change of sign. It moved 78 plain overlayers' shifts by a mean 4%, and seven of those by 0.05 to 0.5 eV.", "lowest_structure_in_r²SCAN+rVV10": "Back bonds broken in the cell, besides those of the atoms that were exchanged: 3. Added atoms that lie beneath a neighbour: 0. Atoms other than H, N, O, S and halogens that lie over 1.2 Å from the starting places that they best match: 1 Hf (up to 1.6 Å). New bonds among the surface's own atoms: 2 Hf–O.", "reaction_energies_eV (negative is downhill)": [{"reaction": "O(surface) + 2 HF(g) → 2 F(surface) + H₂O(g)", "mean_from_the_starting_surface": {"r²SCAN+rVV10": -2.48, "RPBE": -1.97, "rev-vdW-DF2": -2.23, "HSE06": -2.26}, "methods_on_its_sign": "they agree", "mean_from_1_to_3_in_the_cell": {"r²SCAN+rVV10": -2.18, "RPBE": -1.76, "rev-vdW-DF2": -1.95, "HSE06": -1.97}}, {"reaction": "O(surface) + F₂(g) → 2 F(surface) + 1/2 O₂(g)", "mean_from_the_starting_surface": {"r²SCAN+rVV10": -5.62, "RPBE": -5.01, "rev-vdW-DF2": -5.22, "HSE06": -5.46}, "methods_on_its_sign": "they agree"}], "taking_off_an_atom": {"about": "The energy to take one atom of the surface into the gas, alone or with ligands from within 5 Å. PET-MAD-S ranked up to 12 unlike atoms that have enough within that reach, mostly with only their own and the nearest others, and DFT relaxed what the easiest of those left behind. That had no further search, so each value is an upper bound on its reaction's energy in this cell. A lone atom was taken from a modified site. Bonds and moves are net changes, since a like atom can drop into the hole. Only these products were tried.", "from_this_surface": [{"leaves_as": "HfF₄(g)", "its_unpaired_electrons_in_r²SCAN+rVV10": 0, "energy_eV": {"r²SCAN+rVV10": 6.19, "RPBE": 3.93, "rev-vdW-DF2": 5.35, "HSE06": 5.3}, "methods_on_the_sign": "they agree", "bonds_cut": {"Hf–O": 3, "Hf–F": 5}, "net_bonds_gained_by_the_rest": {"Hf–O": 1}, "its_ligands": "It had 4 of its 4 ligands, but by the net change it left 1 of those behind, and took 1 from other atoms.", "atoms_tried": 5, "largest_move_of_the_rest_Å": 1.61}]}, "the_modified_layer": {"about": "All in r²SCAN+rVV10, as means over each group. For the surface's own atoms, two numbers are the values before and after the modification. Bonds are judged by distance. A back bond joins two of the starting surface's atoms, other than H and terminal groups, and counts as broken once it's 25% longer or another atom has gone into it. ICOHP (more negative for a stronger covalent bond, and not a bond energy) and the bond order ICOBI come from our DFT code's own, still provisional projection, and compare only between bonds of the same elements. Bader's charges are left out where their basins are in doubt. Löwdin's depend on the projection, and show only trends.", "added_atoms": [{"atoms": "5 F, bonded to 2 Hf", "height_over_those_Å": 1.05, "Bader_charge_e": -0.77, "Löwdin_charge_e": -0.47, "F–Hf": {"length_Å": 2.172, "range_Å": [2.05, 2.42], "ICOHP_eV": -3.73, "ICOBI": 0.39}}, {"atoms": "1 F, bonded to 1 Hf", "height_over_those_Å": 1.84, "Bader_charge_e": -0.7, "Löwdin_charge_e": -0.45, "F–Hf": {"length_Å": 1.903, "ICOHP_eV": -7.04, "ICOBI": 0.83}}], "lowest_and_highest_added_atom_over_the_starting_top_Å": [-0.49, 1.58], "mean_distance_to_the_nearest_like_added_atom_Å": {"F": 2.71}, "the_surface's_atoms": [{"atoms": "4 Hf, bonded to 1 F of the added atoms", "rise_Å": -0.02, "Bader_charge_e": [2.67, 2.73], "change_of_Löwdin_charge_e": 0.04, "back_bonds_an_atom": {"before": 5.8, "kept": 5.2, "lost_in_the_exchange": 0.5, "new": {"O": 0.2}}, "kept_back_bonds": {"to": "O", "length_Å": [2.148, 2.14], "ICOHP_eV": [-4.6, -4.56], "ICOBI": [0.585, 0.572]}}, {"atoms": "1 Hf, bonded to 3 F of the added atoms", "rise_Å": 1.09, "Bader_charge_e": [2.67, 2.76], "change_of_Löwdin_charge_e": 0.24, "back_bonds_an_atom": {"before": 6.0, "kept": 2.0, "broken": 3.0, "lost_in_the_exchange": 1.0}, "kept_back_bonds": {"to": "O", "length_Å": [2.038, 1.964], "ICOHP_eV": [-6.02, -6.83], "ICOBI": [0.756, 0.902]}}, {"atoms": "1 Hf, bonded to 4 F of the added atoms", "rise_Å": -0.43, "Bader_charge_e": [2.66, 2.77], "change_of_Löwdin_charge_e": 0.14, "back_bonds_an_atom": {"before": 5.0, "kept": 2.0, "lost_in_the_exchange": 3.0, "new": {"O": 1.0}}, "kept_back_bonds": {"to": "O", "length_Å": [2.145, 2.023], "ICOHP_eV": [-4.28, -5.75], "ICOBI": [0.514, 0.714]}}], "broken_back_bonds_in_the_cell": 3}, "levels_eV": {"about": "The edges are the highest filled and lowest empty levels on the mesh, from the vacuum over the top face. The whole slab's are often states of its untreated back, so the upper half's take only levels with a third or more of their weight above about the starting slab's middle, and can jump by 1 eV or more as a level crosses that share. They are a thin slab's, which may be surface states, and aren't the bulk's ionisation energy or electron affinity.", "edges": {"r²SCAN+rVV10": {"before": {"whole_slab": [-7.07, -2.8], "upper_half": [-7.07, -2.8]}, "after": {"whole_slab": [-7.18, -2.83], "upper_half": [-7.18, -2.83]}}, "HSE06": {"before": {"whole_slab": [-7.76, -2.43], "upper_half": [-7.76, -2.43]}, "after": {"whole_slab": [-7.88, -2.42], "upper_half": [-7.88, -2.42]}}}, "rise_of_the_vacuum_level_over_the_held_atoms'_potential": {"r²SCAN+rVV10": 0.16, "RPBE": 0.17, "rev-vdW-DF2": 0.16, "HSE06": 0.15}}, "other_structures": {"others_that_r²SCAN+rVV10_relaxed_to_within_0.01_to_0.2_eV_a_cell": 6, "some_with_other_sites_or_bonds (which needn't be the next lowest)": [{"r²SCAN+rVV10_energy_above_this_one_eV_a_cell": 0.19, "added_atoms": "4 F bonded to 2 Hf; 2 F bonded to 1 Hf. Broken bonds of the surface's own: 0. New ones: 1."}]}, "structure": {"about": "Relaxed in r²SCAN+rVV10, in Cartesian Å, and without its 58 deepest atoms.", "cell": [[11.045, 0.0, 0.0], [-0.301, 10.819, 0.0], [0.0, 0.0, 31.0]], "added": ["F 4.05 5.03 14.72", "F 3.19 6.97 13.06", "F 2.95 2.80 12.88", "F 5.39 3.42 12.86", "F 6.45 0.17 12.72", "F 3.36 0.07 12.66"], "others": ["Hf 4.49 5.27 12.89", "O 6.11 6.28 12.53", "Hf 4.67 1.59 11.91", "O 0.99 8.62 11.86", "O 0.87 5.02 11.85", "O 9.51 6.82 11.64", "Hf 1.94 6.84 11.39", "O 9.53 10.51 11.37", "O 3.31 5.17 11.29", "Hf 7.50 6.59 11.22", "Hf 7.80 0.21 11.18", "Hf 1.92 3.31 11.11", "O 1.55 1.19 11.04", "O 6.41 1.88 10.94", "O 7.86 8.68 10.92", "O 8.32 4.72 10.79", "Hf 10.14 8.60 10.79", "Hf 2.23 10.11 10.76", "Hf 10.31 5.13 10.61", "O 4.46 0.09 10.56", "O 3.82 2.72 10.55", "O 8.81 1.76 10.34", "O -0.05 3.14 10.26", "O 3.02 8.09 10.24", "Hf 10.74 1.06 10.01", "O 0.42 6.85 9.93", "O 0.42 9.90 9.73", "O 5.79 4.38 9.63", "Hf 7.40 3.17 9.60", "O 6.71 10.46 9.50", "O 6.75 6.88 9.41", "O 2.05 4.07 9.18"]}, "run_times": ["r²SCAN+rVV10 relaxation of the starting surface in our DFT code, with other functionals' single points (93 atoms): 1,091 s on 16 vCPUs (AMD EPYC).", "r²SCAN+rVV10 relaxations of a gas in our DFT code, with other functionals' single points, 5 runs (2 to 5 atoms): 143 to 1,851 s each on 8 vCPUs (AMD EPYC).", "relaxations with the treatment undone, on the learned potential PET-MAD-S (1.6): 214 s on 16 vCPUs (Intel Xeon).", "HSE06 single points in our DFT code, from r²SCAN+rVV10's states (93 atoms): 49 s on one H200.", "basin hopping on the learned potentials PET-MAD-XS and PET-MAD-S (1.6), 2 runs (96 atoms): 855 to 893 s each on 16 vCPUs (AMD EPYC).", "random changes to structures, with no calculation, 2 runs: 6 to 7 s each on 4 vCPUs (Intel Xeon).", "relaxations with a learned potential, and not DFT, 3 runs (96 atoms): 2 to 20 s each on one shared H100.", "r²SCAN+rVV10 relaxations of a coverage's candidates in our DFT code, with other functionals' single points (96 atoms): 2,690 s on 16 vCPUs (AMD EPYC).", "r²SCAN+rVV10 relaxations of the surfaces that products leave behind, in our DFT code, with other functionals' single points (91 atoms): 6,443 s on 16 vCPUs (Intel Xeon).", "HSE06 single points in our DFT code, from r²SCAN+rVV10's states (96 atoms): 4,901 s on 32 vCPUs (AMD EPYC 9755)."]}